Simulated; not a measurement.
{"formula": "Ba12CaAu6", "space_group": "Im-3", "property": "electric field gradients and quadrupole couplings", "method": {"name": "r²SCAN", "program": "dft", "known_error": "These runs use the DFT code's usual PAW data, as the ground state did."}, "notes": ["The gradients are for atoms at rest. Vzz is the tensor's principal value of largest size. A coupling is the size of eQVzz/h, for the isotope's tabulated quadrupole moment Q (Stone, IAEA, INDC(NDS)-0833, 2021).", "Spin–orbit coupling is left out, which can move the gradients at and beside Au. In our tests it moved some heavy elements' by next to nothing, and Bi's in Bi₂Se₃ by over half.", "The gradients are those of the magnetic state, whose order, uneven filling of the orbitals or slight distortion can give a site a gradient or an asymmetry that the structure's symmetry forbids. Where it makes a site's atoms differ, the largest is given. An NQR line leaves out the hyperfine field of that order, which would split it.", "The remaining notes are on the crystal's structure and ground state.", "r²SCAN can give a metal moments that are too large, or that the real one lacks, and can choose the wrong order."], "caution": "Some of these results are doubtful; see the notes after them.", "values": {"sites": {"Ba": {"Vzz_1e21_V_per_m2": -3.17, "asymmetry": 0.82, "isotope": "137Ba", "quadrupole_coupling_size_MHz": 18.1, "highest_NQR_line_MHz": 10.0}, "Ca": {"Vzz_1e21_V_per_m2": 0.0}, "Au": {"Vzz_1e21_V_per_m2": 19.8, "asymmetry": 0.21, "Vzz_axis": "along ⟨100⟩", "isotope": "197Au", "quadrupole_coupling_size_MHz": 262, "highest_NQR_line_MHz": 132}}}, "structure": {"cell": {"a": 12.037}, "sites": [["Ba", "24g", 0, 0.1773, 0.3195], ["Ca", "2a", 0, 0, 0], ["Au", "12e", 0.1229, 0, 0.5]], "relaxed_in": "r²SCAN", "starting_structure": "a calculated one from the Alexandria database"}, "ground_state": {"method": "r²SCAN", "program": "dft", "energy_above_hull_meV_per_atom": 36, "magnetic_order": "ferromagnetic", "kind_of_order_is_decided_in_this_method": false}, "notes_on_the_results": {"notes": ["The gradient at Au is less sure than the known error says. Those of linear gold(I) were 11 to 38% too small, and those of square-planar gold(III) up to 1.9 mm/s off, most of all where the measured one is near zero.", "At Ba, a coarser mesh of k-points may change the gradient by up to a quarter, or by 0.04 × 10²¹ V/m² where it is small.", "Where the asymmetry is near 1, Vzz's sign and axis say little.", "The remaining notes are on the crystal's structure and ground state.", "The magnetic order is undecided, since no order with opposed spins was tried."]}, "run_times": {"this_property": ["r²SCAN single point with electric field gradients (19 atoms, 6×6×6 k-mesh, spin-polarised): 4.8 min on 16 vCPUs (Intel Xeon).", "r²SCAN single point with electric field gradients on a coarser k-mesh as a check (19 atoms, 5×5×5 k-mesh, spin-polarised): 4.5 min on 4 vCPUs (Intel Xeon).", "Together these used 95 vCPU-minutes."]}}